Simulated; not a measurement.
{"material": "amorphous Fe₇₁B₂₉", "nominal_atomic_percent": {"B": 29.0, "Fe": 71.0}, "how_its_cells_were_made": "The learned potential PET-OMat-S 1.0 cooled 4 melts of about 100 atoms (starting temperature 2500 K) at 68 to 70 K/ps, with its pressure corrected to DFT's, to 45% of their starting temperature, and then to 300 K in a few ps. VASP, in r²SCAN at one k-point, with collinear spin from a ferromagnetic start, then relaxed each glass's atoms and volume at 0 K. So fast a quench leaves more disorder than a real glass has, and the composition may really crystallise or unmix.", "cell": "Number 3 of 4. One cell's values scatter about the glass's.", "atoms_in_the_cell": {"B": 28, "Fe": 69}, "structure": {"method": "A learned potential's quench, relaxed in r²SCAN by VASP.", "cubic_cell_side_angstrom": 9.868, "positions_angstrom": {"B": [[9.48, 8.54, 0.15], [4.89, 2.24, 0.49], [6.51, 7.35, 6.15], [7.88, 1.41, 0.81], [0.6, 2.5, 5.25], [5.64, 9.06, 9.81], [4.05, 7.69, 3.77], [1.28, 2.1, 1.86], [0.2, 9.54, 3.19], [6.16, 6.04, 1.13], [2.12, 0.21, 8.1], [7.84, 0.26, 7.68], [6.28, 5.52, 6.49], [9.21, 5.15, 5.79], [6.4, 0.15, 3.33], [4.08, 5.35, 8.74], [3.37, 2.76, 6.84], [7.72, 5.01, 1.12], [5.11, 0.27, 7.24], [0.91, 5.03, 9.21], [6.94, 3.15, 8.41], [5.45, 2.86, 2.11], [4.12, 2.9, 5.34], [7.17, 2.25, 5.14], [8.62, 4.37, 2.65], [2.88, 4.79, 2.13], [0.53, 3.25, 9.08], [3.31, 2.66, 0.05]], "Fe": [[5.68, 2.24, 6.71], [6.4, 4.55, 2.76], [8.1, 6.34, 7.39], [8.73, 2.0, 8.74], [9.34, 2.95, 1.18], [7.67, 3.93, 6.75], [4.86, 6.78, 7.34], [4.51, 8.45, 5.7], [1.83, 8.65, 9.73], [1.98, 8.46, 6.87], [2.46, 1.95, 4.33], [9.86, 5.48, 1.32], [9.76, 0.5, 1.09], [1.57, 1.52, 9.66], [8.08, 9.14, 2.17], [0.17, 6.94, 8.78], [8.76, 1.58, 6.35], [8.75, 3.52, 4.59], [0.21, 4.26, 7.29], [4.54, 6.15, 2.45], [6.12, 1.16, 8.92], [1.97, 0.23, 2.26], [4.48, 4.44, 0.82], [5.33, 1.94, 3.97], [0.56, 7.82, 1.89], [5.26, 6.25, 4.75], [6.32, 0.23, 5.6], [3.85, 0.2, 0.61], [9.81, 5.7, 3.85], [6.0, 0.82, 1.48], [7.51, 2.3, 2.86], [4.26, 4.65, 6.61], [6.81, 3.18, 0.55], [2.38, 6.14, 0.5], [2.53, 3.86, 8.39], [7.67, 6.03, 4.92], [8.27, 0.4, 4.31], [6.05, 4.0, 5.0], [2.08, 8.6, 4.23], [1.8, 3.78, 0.81], [3.86, 4.23, 3.82], [6.26, 5.32, 8.85], [8.34, 8.59, 6.29], [4.64, 7.13, 9.85], [4.25, 9.79, 3.46], [5.74, 8.28, 1.9], [9.32, 7.97, 4.15], [7.76, 9.47, 9.62], [3.68, 1.44, 8.33], [3.96, 8.89, 8.33], [0.68, 0.19, 5.44], [1.25, 3.82, 3.14], [6.72, 8.19, 4.19], [6.38, 8.59, 7.85], [1.92, 4.27, 5.59], [1.35, 2.0, 7.18], [2.96, 6.51, 5.46], [0.05, 9.68, 8.18], [3.52, 0.73, 5.98], [7.84, 7.03, 0.11], [0.46, 6.82, 6.09], [2.11, 6.32, 3.22], [3.19, 8.1, 1.89], [0.1, 1.69, 3.44], [3.42, 2.29, 2.1], [2.35, 6.24, 7.88], [7.75, 6.61, 2.57], [8.61, 4.57, 9.16], [4.9, 3.39, 8.59]]}}, "density": {"method": "The volume that VASP's r²SCAN gave after the learned potential's quench.", "known_error": "Against 31 measured amorphous metals it was 3% high on average, and its root-mean-square error in a change was 9%.", "g_per_cm3": 7.18}}